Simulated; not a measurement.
{"fragment": "CH3CH", "formula": "C2H4", "face": "Pt(111)", "about": "Part of a network of reactions for the thermal atomic layer deposition of Pt on itself. The slab was cut from the crystal at rev-vdW-DF2's lattice (a = 3.954 Å), and is 6.8 Å thick, with its lowest 50% of atoms held. In rev-vdW-DF2's tests of this slab with Cl, CO and an adatom, a finer k-mesh than the energies' moved an energy of adsorption by up to 0.02 eV (1.5%), a wider cell (where the site was the same) by 0.03 eV (1.7%), and more held layers by 0.04 eV (2.7%), where the percentages are of those energies' mean size.", "method": "Plane-wave PAW DFT. rev-vdW-DF2 made the structures and vibrations, from starts that learned potentials proposed, and r²SCAN+rVV10, optB88-vdW and RPBE are single points on those structures. optB88-vdW is close kin to rev-vdW-DF2, so their agreement shows little, and RPBE has no dispersion, so it binds large fragments too weakly. A star marks what is adsorbed. Each fragment is alone in its cell on a clean face, where a film that grows is crowded and rough. Energies are electronic, with no zero-point energy unless they say so. The slab is Pt76, with its lowest 38 atoms held, in a cell of 1.29 nm² by 22.5 Å, with a dipole correction. Its k-mesh is 2×2 shifted for structures and 3×3 shifted for energies, which are extrapolated from a Gaussian smearing of 0.2 eV. Each energy had a search for lower electronic states. rev-vdW-DF2's also tested for a magnet, and the other methods have spin only where it found one. Free molecules and solids were relaxed in rev-vdW-DF2 too, in cells and meshes of their own, and each method has one cutoff for them and the slab. Atoms count as bonded within 1.22 times the sum of their covalent radii plus 0.1 Å, and hollows of different stacking aren't told apart. Wavenumbers are with the slab held still, so by the reduced mass the stretch of a bond to one of its atoms is too low, by up to about half where that atom is much the lighter.", "search": "The learned potential PET-MAD relaxed 40 starts, which were made by docking it at random sites. It then tried 16 changes to the lowest. Another learned potential relaxed 96 more starts. DFT relaxed 2 of the proposed structures.", "known_errors": ["Against 9 binding energies of H, O and small molecules on Ru, Rh and Ir, derived from measurements, the mean absolute error was 0.33 eV (29% of the mean size) in rev-vdW-DF2, 0.49 (43%) in r²SCAN+rVV10, 0.33 (29%) in optB88-vdW and 0.29 (25%) in RPBE. In rev-vdW-DF2, all of them were too strong. RPBE's error is mostly that of NH₃ and two alkanes, which it binds too weakly or not at all. In rev-vdW-DF2, 7 differences between them of over 0.2 eV (0.61 on average) were 25% off, and 100% had the right sign. So rev-vdW-DF2 missed our pass mark (0.2 eV and 25%, with differences under 50% off and 85% right in sign). Trends between faces are barely tested. No measured case had a halogen, a precursor or a large ligand, or was on Mo or a compound.", "A random 75 early fragments were searched again, about three times as hard and from another seed. In rev-vdW-DF2 that found a state over 0.1 eV lower (3% of a mean formation energy) in 6 of them, by at most 0.8 eV. The larger ones among them had had about 50 to 65 starts on PET-MAD, where later ones have 112."], "first_starts_that_became_something_else_on_PET-MAD": {"CH2CH* + H*": 2, "C2H2* + 2 H*": 1}, "formation_energy_eV": {"reaction": "2 CH4(g) → CH3CH* + 2 H2(g)", "rev-vdW-DF2": 1.14, "r²SCAN+rVV10": 1.14, "optB88-vdW": 1.16, "RPBE": 1.95, "range": "0.81 eV, 60% of their mean size (0.02 eV without RPBE)", "signs": "agree"}, "in_rev-vdW-DF2": {"bonded": "C to 2 Pt", "bonds_to_the_slab_Å": {"C1–Pt(s)": [2.06, 2.06]}, "own_bonds_Å": {"C1–H2": 1.1, "C1–C3": 1.5, "C3–H4": 1.11, "C3–H5": 1.1, "C3–H6": 1.1}, "bader_charge_e": 0.04, "bader_charges_e": {"C1": -0.12, "H2": 0.05, "C3": 0.02, "H4": 0.02, "H5": 0.04, "H6": 0.04}, "work_function_eV": {"clean": 5.95, "with_it": 5.45}, "d_band_centre_of_the_bonded_atoms_when_clean_eV": -2.18, "largest_move_of_a_slab_atom_Å": 0.19, "wavenumbers_cm-1": "104 148 200 283 374 498 801 922 940 1036 1223 1333 1371 1392 2836 2916 2936 2968", "poses_and_their_eV_above_it_on_the_structures_mesh": [["C to 2 Pt", 0.0], ["C to 2 Pt", 0.02]], "structure_Å": "C1 0.00 0.00 1.71; H2 -0.99 -0.11 2.20; C3 1.09 0.13 2.73; H4 2.11 0.24 2.30; H5 0.90 1.00 3.38; H6 1.11 -0.77 3.38; Pt(s) 0.16 -1.37 0.18; Pt(s) -0.16 1.36 0.18"}, "run_times": ["a search for a fragment's poses with the learned potential PET-MAD (82 atoms): 253 s on 16 vCPUs (Intel Xeon).", "relaxations with a learned potential, and not DFT (82 atoms): 10 s on one shared H100.", "rev-vdW-DF2 relaxation of a slab, 3 runs (76 to 82 atoms): 64 to 263 s each on 16 vCPUs (AMD EPYC, Intel Xeon).", "rev-vdW-DF2 single point on a slab, with a search for lower electronic states, 3 runs (76 to 82 atoms): 46 to 517 s each on 16 vCPUs (AMD EPYC, Intel Xeon).", "r²SCAN+rVV10 single point on a slab, with a search for lower electronic states, 2 runs (76 to 82 atoms): 208 to 597 s each on 16 vCPUs (AMD EPYC, Intel Xeon).", "optB88-vdW single point on a slab, with a search for lower electronic states, 2 runs (76 to 82 atoms): 71 to 147 s each on 16 vCPUs (AMD EPYC, Intel Xeon).", "RPBE single point on a slab, with a search for lower electronic states, 2 runs (76 to 82 atoms): 59 to 78 s each on 16 vCPUs (AMD EPYC).", "rev-vdW-DF2 force constants of an adsorbate by finite differences in the DFT code (82 atoms): 659 s on 16 vCPUs (AMD EPYC)."]}